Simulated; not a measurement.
{"formula": "V2CSb", "space_group": "R-3m", "property": "relaxed structure and formation energy", "method": {"name": "r²SCAN", "program": "dft", "known_error": "On magnetic metals in our tests, it missed measured formation enthalpies by 0.08 eV per atom and volumes by 2% on average. Its competing phases and elements may have used any of our builds. Put on one zero, their energies agreed within 0.13 meV per atom in nine of ten, but about one magnetic run in fifty ended in another state."}, "notes": ["A learned potential took the relaxation's first steps, and DFT finished it. No distortion of lower symmetry was looked for, except any that an order of spins or orbitals brings, so the crystal may be unstable against one.", "The values with spin–orbit coupling rest on a further run, with no atom moved and the spins started along c. All the others leave it out.", "The hull is built from a list of measured and predicted phases of these elements, in the same method. Most of those were relaxed by a learned potential and then loosely by DFT, which in a few left the potential's cell as it was.", "In our tests the cohesive energies of 22 transition metals missed by 0.4 eV per atom on average, and a compound carries its elements' errors in proportion.", "The states at the Fermi level are averaged over about 0.1 eV.", "r²SCAN can give a metal moments that are too large, or that the real one lacks, and can choose the wrong order."], "structure": {"cell": {"a": 3.164, "c": 19.078}, "sites": [["V", "6c", 0, 0, 0.2836], ["C", "3a", 0, 0, 0], ["Sb", "3b", 0, 0, 0.5]], "relaxed_in": "r²SCAN", "before_relaxation": {"source": "a calculated one from the Alexandria database", "space_group": "R-3m", "cell": {"a": 3.162, "c": 19.201}, "sites": [["V", "6c", 0, 0, 0.2835], ["C", "3a", 0, 0, 0], ["Sb", "3b", 0, 0, 0.5]]}}, "values": {"formation_energy_eV_per_atom": -0.382, "energy_above_hull_meV_per_atom": 96, "cohesive_energy_eV_per_atom": 5.26, "band_gap_eV": 0.0, "states_at_fermi_level_per_eV_per_atom": 0.37, "unenhanced_sommerfeld_coefficient_mJ_per_K2_per_mol_of_atoms": 0.87, "density_g_per_cm3": 7.1, "volume_Å3_per_atom": 13.78, "magnetic_order": "antiferromagnetic", "kind_of_order_is_decided_in_this_method": true, "net_moment_μB_per_formula_unit": 0.0, "formation_energy_with_spin_orbit_eV_per_atom": -0.38, "band_gap_with_spin_orbit_eV": 0.0, "states_at_fermi_level_with_spin_orbit_per_eV_per_atom": 0.37, "dimensions_of_bonding": 3, "is_polar": false, "nearest_neighbours_Å": {"V–C": 2.06, "V–Sb": 2.88}, "neighbours": {"V": "3 C at 2.06 Å, 9 V (3 at 2.63 and 6 at 3.16 Å) and 3 Sb at 2.88 Å", "C": "6 V at 2.06 Å [CV₆ octahedron, angles 80 to 100°]", "Sb": "6 V at 2.88 Å and 6 Sb at 3.16 Å [cuboctahedron]"}, "lowest_mixture_of_other_formulas": [{"formula": "V6C5", "space_group": "P3_112", "share_of_atoms": 0.55, "formation_energy_eV_per_atom": -0.662, "structure_is_from": "the Materials Project"}, {"formula": "V3Sb4", "space_group": "C2/m", "share_of_atoms": 0.35, "formation_energy_eV_per_atom": -0.247, "structure_is_from": "Alexandria"}, {"formula": "VSb", "space_group": "Cmcm", "share_of_atoms": 0.1, "formation_energy_eV_per_atom": -0.275, "structure_is_from": "the Materials Project"}], "energy_above_that_mixture_meV_per_atom": 96}, "notes_on_the_results": {"notes": ["Through its 3 C, V shares edges with 3 V, and corners with 9 V (V–C–V 100 to 180°). That count leaves out Sb.", "The formation energy is relative to bcc V, graphite and rhombohedral Sb.", "Another structure of this formula, one built by analogy with a form of V₂CAs, in space group P6_3/mmc, lies 28 meV per atom above the crystal."]}, "run_times": {"relaxation_and_ground_state": ["The learned potential PET-OMat, first guess at the structure, which DFT may not use (4 atoms): 10 s on 4 vCPUs (AMD EPYC).", "r²SCAN single point, 7 runs: from 6 s (4 atoms, 196 k-points, spin-polarised) to 19 s (4 atoms, 1,024 k-points, spin-polarised, light settings) on 4 vCPUs (AMD EPYC), summing to 76 s.", "r²SCAN single point, 5 runs (8 atoms, spin-polarised): from 8 s to 10 s (both of those: 512 k-points, light settings) on 16 vCPUs (AMD EPYC), summing to 44 s.", "r²SCAN relaxation, 2 runs (4 atoms, 722 k-points): 8 s (5 steps) and 10 s (6 steps) on 4 vCPUs (AMD EPYC).", "r²SCAN relaxation, 2 runs: 9 s (8 atoms, 361 k-points, spin-polarised, 6 steps) and 12 s (4 atoms, 4,624 k-points, 5 steps) on 16 vCPUs (AMD EPYC).", "r²SCAN single point with band energies (8 atoms, 1,024 k-points, bands at 196 k-points, spin-polarised): 15 s on 16 vCPUs (AMD EPYC).", "r²SCAN single point with density of states (8 atoms, 196 k-points, 1,568-point k-mesh for the density of states, spin-polarised): 10 s on 16 vCPUs (AMD EPYC).", "r²SCAN+SOC single point with density of states (8 atoms, 196 k-points, 1,568-point k-mesh for the density of states): 23 s on 16 vCPUs (AMD EPYC).", "Together these used 37 vCPU-minutes."]}}